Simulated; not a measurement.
{"formula": "CaZn2Sb2", "space_group": "P-3m1", "property": "surface energy and band edges", "of": {"face": "(1 0 -1 2)", "termination": "Sb, with Zn at 0.30 Å beneath it as cut"}, "method": {"name": "r²SCAN+rVV10 on a slab, with HSE06 for the band edges that are marked so", "program": "dft", "known_error": "In our tests on ten faces, ionisation energies were on average 0.4 eV off in HSE06 and 0.8 in r²SCAN, and up to 1.1 and 1.7 too low (MgO), and seven faces' affinities 0.3 and 0.4 eV off on average, and up to 0.9 and 1.2; the surface energy is untested."}, "notes": ["The cut breaks 8.5 Zn–Sb (2.68 to 2.77 Å) and 4.2 Ca–Sb (3.19 Å) bonds per nm², besides 8.5 Ca–Zn (3.74 Å) and 4.2 Zn–Zn (3.21 Å) contacts, for the two new faces together.", "The slab is bare and stoichiometric. A learned potential (PET-OMat) chose its cut and starting positions, from which r²SCAN+rVV10 relaxed it, with its middle held. A reconstruction may have been missed.", "The remaining notes are on the crystal's structure and ground state.", "With spin–orbit coupling a gap in r²SCAN+rVV10 is usually too narrow, so it needn't be nearer the real one than the gap without."], "caution": "Some of these results are doubtful; see the notes after them.", "structure": {"cell": {"a": 4.42, "c": 7.413}, "sites": [["Ca", "1a", 0, 0, 0], ["Zn", "2d", "1/3", "2/3", 0.3684], ["Sb", "2d", "1/3", "2/3", 0.7422]], "relaxed_in": "r²SCAN+rVV10", "starting_structure": "a measured one from the Crystallography Open Database", "slab": {"atoms": 40, "thickness_A": 21.3, "surface_cell": {"a": 4.42, "b": 10.66, "gamma": 90.0}}}, "values": {"surface_energy_J_per_m2": 0.63, "ionisation_energy_eV": 4.3, "electron_affinity_eV": 4.14, "ionisation_energy_hse06_eV": 4.4, "electron_affinity_hse06_eV": 3.89, "gap_at_face_eV": 0.15, "tensile_surface_stress_averaged_over_directions_N_per_m": 0.2, "outer_atoms_move_out_from_slab_middle_A": {"Sb": 0.17}}, "ground_state": {"method": "r²SCAN+rVV10", "program": "dft", "energy_above_hull_meV_per_atom": 0, "magnetic_order": "none"}, "notes_on_the_results": {"notes": ["The values leave out spin–orbit coupling, which takes the crystal's gap from 0.15 to 0.00 eV, and can move both band edges. If it inverts the bands, the real face may have states that cross the gap.", "Another cut of this face gives 0.68 J/m².", "The remaining notes are on the crystal's structure and ground state.", "In r²SCAN+rVV10, a gap as narrow as this crystal's is often half the real one, or less."]}, "run_times": {"this_property": ["The learned potential PET-OMat, first guess at the structure, which DFT may not use (5 atoms): 10 s on 4 vCPUs (AMD EPYC).", "The learned potential PET-OMat, screening and relaxations of candidate slabs, 3 runs (at most 128 atoms): from 40 s (1 face) to 3.2 min (12 faces) on 16 vCPUs, summing to 4.6 min.", "r²SCAN+rVV10 relaxation in a fixed cell (10 atoms, 25 k-points, cell with vacuum, 5 steps): 14 s on 4 vCPUs (AMD EPYC).", "r²SCAN+rVV10 relaxation in a fixed cell, 7 runs (cell with vacuum): from 8 s (15 atoms, 25 k-points, 2 steps) to 88 s (80 atoms, 9 k-points, 5 steps) on 16 vCPUs (AMD EPYC), summing to 4.5 min.", "r²SCAN+rVV10 single point, 4 runs: from 8 s (5 atoms, 245 k-points) to 18 s (5 atoms, 280 k-points) on 4 vCPUs (AMD EPYC), summing to 53 s.", "r²SCAN+rVV10 single point, 4 runs: from 9 s (10 atoms, 156 k-points) to 59 s (60 atoms, 12 k-points, cell with vacuum) on 16 vCPUs (AMD EPYC), summing to 1.8 min.", "r²SCAN+rVV10 single point, 3 runs (cell with vacuum): from 8 s (10 atoms, 16 k-points) to 44 s (25 atoms, 8 k-points) on 4 vCPUs (AMD EPYC), summing to 70 s.", "r²SCAN+rVV10 single point, 5 runs (cell with vacuum): from 13 s (30 atoms, 8 k-points) to 72 s (80 atoms, 12 k-points) on 16 vCPUs (AMD EPYC), summing to 3.0 min.", "r²SCAN+rVV10 single point with band energies, 4 runs (cell with vacuum): from 10 s (15 atoms, 49 k-points, bands at 16 k-points) to 2.9 min (80 atoms, 12 k-points, bands at 14 k-points) on 16 vCPUs (AMD EPYC), summing to 5.4 min.", "HSE06 single point (5 atoms, 144 k-points): 12 s on 16 vCPUs (AMD EPYC).", "HSE06 single point with band energies (5 atoms, 144 k-points, bands at 4 k-points): 19 s on 16 vCPUs (AMD EPYC).", "r²SCAN+rVV10 single point with band energies, 2 runs (5 atoms, bands at 1 k-point): 6 s (144 k-points) and 6 s (196 k-points) on 4 vCPUs (AMD EPYC).", "HSE06 single point, 4 runs (cell with vacuum): from 12 s (10 atoms, 16 k-points) to 3.2 min (60 atoms, 4 k-points) on 16 vCPUs (AMD EPYC), summing to 6.2 min.", "Together these used 7.1 vCPU-hours.", "These runs were for 4 cuts of its faces together."]}}